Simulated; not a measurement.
{"formula": "Ca2V2O7(O2)", "space_group": "C2/c", "property": "lattice thermal conductivity", "of": {"temperature_K": 300}, "method": {"name": "the phonons' Boltzmann equation with three-phonon, four-phonon and isotope scattering but none by spins, and wave-like tunnelling between branches, on forces from r²SCAN", "program": "The DFT code, phono3py 4.13 and FourPhonon 1.3, with our own scripts for the force constants", "known_error": "In our tests near 300 K, some in PBEsol, crystals that were too anharmonic for this method or had imaginary modes came out at 0.3 to 4 times the measured value."}, "notes": ["The crystal is taken as perfectly ordered, and any mixing of its elements on one kind of site, as in a solid solution, would usually lower the conductivity, and greatly if their masses differ widely.", "The forces are those of the antiferromagnetic state that was calculated, at 0 K. Heat that the spins carry is left out, and so is their scattering of phonons. That scattering would lower the lattice's part, above all where the spins are disordered. In our test at 300 K, MnF₂, MnO and MnTe, and NiO and Fe₂O₃ with a U, came out at 0.7 to 1.4 times their measured conductivities, but Cr₂O₃ at 3.4 times.", "An element's sites are numbered in the order in which the structure lists them.", "Wavevectors q are in the reciprocal axes of the conventional cell.", "The remaining notes are on the crystal's structure and ground state.", "Where the moments lie on non-metals, the gap in r²SCAN can be far narrower than a hybrid functional's.", "r²SCAN can choose the wrong magnetic order, or give one to a crystal that really has none."], "caution": "Some of these results are doubtful; see the notes after them.", "structure": {"cell": {"a": 15.507, "b": 6.539, "c": 8.465, "beta": 114.43}, "sites": [["Ca", "8f", 0.2262, 0.0899, 0.298], ["V", "8f", 0.1206, 0.3845, 0.8524], ["O", "4e", 0, 0.5373, 0.25], ["O", "8f", 0.0368, 0.0988, 0.314], ["O", "8f", 0.1459, 0.2813, 0.0459], ["O", "8f", 0.1484, 0.2214, 0.7256], ["O", "8f", 0.2002, 0.4194, 0.3922]], "relaxed_in": "r²SCAN", "starting_structure": "a calculated one from the Alexandria database"}, "values": {"conductivity_W_per_m_K": null}, "ground_state": {"method": "r²SCAN", "program": "dft", "energy_above_hull_meV_per_atom": 33, "magnetic_order": "antiferromagnetic", "kind_of_order_is_decided_in_this_method": false}, "notes_on_the_results": {"notes": ["The conductivity isn't settled, since the calculation gives its phonons a mean width of 41.4% of their frequencies, counting none as over 100%, which is too wide for the method, whose limit is 8%. That width may be the method's error, since the crystal has stiff bonds, with phonons up to 1599 cm⁻¹, and where such bonds swing, as in a molecular ion, this method can overstate four-phonon scattering. Without four-phonon scattering, whose calculated rates are unsure once they are so high, the mean width would be 6.8%. The fitted force constants give no imaginary phonon.", "The solution itself came to 1.44 W/(m K), as a mean over directions. That and the figures below may be far off, and count as no values. In our tests, crystals that were too anharmonic mostly came out at 0.4 to 0.9 times their measured conductivities, but CuI at 4 times. The force constants were fitted to the forces in 70 randomly displaced supercells, with Born charges found by perturbation theory with PBEsol+U, on the crystal as relaxed in that, with a U of 2.4 eV on V.", "By direction, the solution came to 1.42 W/(m K) along a, 0.54 along b and 1.32 along c, and its principal values are 0.54, 0.62 and 3.16. The lowest lies along b.", "The heat capacity is 2.08 MJ/(m³ K). In displacements as large as classical thermal motion's, the cubic forces are 16% of the harmonic ones. The strongest bonds set that figure, which says little of a loosely held atom. Over all the modes, most of which carry little heat, the phonons' widths are on average 41.4% of their frequencies, and would be 6.8% without four-phonon scattering. Four-phonon collisions make 36% of the scattering of those that carry the heat.", "Half of the heat is carried by phonons below 291 cm⁻¹, and nine tenths below 857, in a spectrum that reaches 1599 and whose widest gap runs from 972 to 1599. Half is carried by free paths of over 0.52 nm, in modes that hold 7.0% of the heat capacity. Half is carried by phonons that are faster than 1.4 km/s, and half by those that live longer than 0.44 ps. These medians follow whichever modes still carry the heat, so more scattering can raise them. Those figures are of the mean over directions. In the worst one, half of the heat is carried by modes that hold 3.1% of the heat capacity, and the carriers' velocities have a median component that way of 0.91 km/s, and their lifetimes a median of 0.41 ps. In the best, those are 4.0%, 1.2 km/s and 0.43 ps.", "By frequency, in steps of 100 cm⁻¹ from zero, the shares of the heat are 7, 13, 32, 11, 5, 1, 0, 10 and 16%, with 5% above 900. By branch, counted from the lowest at each wavevector, the first 6 carry 3, 2, 1, 1, 0 and 0%, and the other 72 together 93%.", "These are the 8 modes with the largest shares of the heat on this mesh of 210 wavevectors, each with its number of equivalent wavevectors, its frequency, speed and lifetime, and their joint share: branch 64 at q = (1/3, 0, −1/5), ×2, 793 cm⁻¹, 8.3 km/s, 0.49 ps, 0.9%; branch 2 at q = (0, 0, 1/5), ×2, 22 cm⁻¹, 2.4 km/s, 0.95 ps, 0.7%; branch 67 at q = (1/3, 1/7, −1/5), ×4, 836 cm⁻¹, 5.1 km/s, 0.62 ps, 0.7%; branch 3 at q = (1/3, 0, −1/5), ×2, 33 cm⁻¹, 3.0 km/s, 0.63 ps, 0.7%; branch 63 at q = (0, 0, 1/5), ×2, 767 cm⁻¹, 5.7 km/s, 0.73 ps, 0.7%; branch 1 at q = (0, 0, 1/5), ×2, 20 cm⁻¹, 2.5 km/s, 0.77 ps, 0.6%; branch 4 at q = (0, 1/7, 0), ×2, 42 cm⁻¹, 5.3 km/s, 0.19 ps, 0.6%; branch 63 at q = (1/3, 1/7, −1/5), ×4, 774 cm⁻¹, 4.2 km/s, 0.58 ps, 0.6%. The modes nearest Γ also stand for the longer waves that the mesh misses, so their shares, and those of the lowest frequencies, depend on the mesh. The four-phonon rates are sampled at random, so the lifetime and share of a mode that is scattered mostly that way can be far off.", "It would be 22% higher without four-phonon scattering, the same with one isotope of each element, and the same by relaxation times, which treat every collision as resisting the flow. Tunnelling between modes gives 90% of it, or 1.3 W/(m K), which is left out of the shares of the heat above. In grains of 100 nm, whose walls scatter every phonon, it is 1.44 W/(m K), or 100% as much. Of the heat in those grains, tunnelling aside, half is carried below 290 cm⁻¹ and nine tenths below 857, and the lowest three branches carry 6%. With the bulk crystal's tunnelling, the conductivity within such a grain is 1.42 W/(m K) along a, 0.54 along b and 1.31 along c. Tunnelling isn't calculated again for the mean values without four-phonon scattering, with one isotope of each element and in grains, but is held at 1.3 W/(m K).", "By the fitted force constants, the lowest optical mode at Γ is 41 cm⁻¹, moving the atoms mostly along c, with 100% of its kinetic energy on O (99% on O2); and the lowest mode of the waves that double the cell, at q = (1/2, 1/2, 0), is 32 cm⁻¹, moving the atoms mostly along c, with 90% of its kinetic energy on O (71% on O2 and 10% on O3). Under 40 cm⁻¹ the fit can be off by tens of cm⁻¹, and can hide a weak instability.", "At 300 K its phonons are strongly damped. Heat then also shifts their frequencies, which is left out, and can change the value by a third or more. The widths and the four-phonon share may be too high, and the conductivity too low, since the crystal has stiff bonds, with phonons up to 1599 cm⁻¹, and where such bonds swing, as in a molecular ion, this method can overstate four-phonon scattering.", "A separate calculation of its harmonic spectrum, by frozen waves, found no imaginary mode at its own wavevectors.", "The remaining notes are on the crystal's structure and ground state.", "The magnetic order is undecided, since the lowest states are too close to rank with confidence.", "The gap depends on the order: in r²SCAN and on the same k-points, another state, with a net moment of 2.0 μB per formula unit, has a gap that is 0.05 eV narrower."]}, "run_times": {"this_property": ["Drawing of randomly displaced supercells: 2 s on 4 vCPUs (AMD EPYC).", "r²SCAN single point, 74 runs (spin-polarised): from 13 s (78 atoms, 2 k-points) to 76 s (104 atoms, 2×2×2 k-mesh) on 16 vCPUs (AMD EPYC), summing to 44 min.", "PBEsol+U single point (26 atoms, 30 k-points, spin-polarised): 71 s on 4 vCPUs (AMD EPYC).", "PBEsol+U relaxation, 2 runs (26 atoms, spin-polarised): 31 s (30 k-points, 9 steps) and 37 s (120 k-points, 2 steps) on 16 vCPUs (AMD EPYC).", "PBEsol+U single point with band energies, 3 runs (26 atoms, 120 k-points, spin-polarised): from 36 s (bands at 10 k-points) to 67 s (bands at 74 k-points) on 16 vCPUs (AMD EPYC), summing to 2.6 min.", "PBEsol+U DFPT permittivity and Born charges with their ground state (26 atoms, 50 k-points, 72-point k-mesh for the field's response in a reduced basis, spin-polarised): 6.1 min on 16 vCPUs (AMD EPYC).", "phono3py and FourPhonon, phonon Boltzmann transport with three-phonon scattering and randomly sampled four-phonon processes, after a fit of force constants to given forces (26 atoms, 210 three-phonon q-points): 7.7 min on 16 vCPUs (AMD EPYC).", "Together these used 16 vCPU-hours."]}}